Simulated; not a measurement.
{"formula": "DyVO4", "space_group": "I4_1/amd", "property": "each d shell's own U and V, and the gap and moments with them", "method": {"name": "linear response for U and V in r²SCAN, starting from the crystal as relaxed in r²SCAN", "program": "dft", "settings": {"element": "V"}, "run_in": "r²SCAN+U+V", "as_run": ["The DFT code calculated U and V by linear response in r²SCAN, without spin and with no atom moved, and repeated that until they were self-consistent."], "by_quantity": ["band gap: r²SCAN with its own U and V"], "in_general": "U, the repulsion within a d shell, and V, that with the ligands' p shells, come from their occupations' response to shifted levels, self-consistently in r²SCAN, on the ground state's structure and magnetic order. A U belongs to its functional and orbitals, here the 2+ ions'. Gaps missed measured ones by 0.4 eV on average in chlorides, bromides and chalcogenides, and 1 in oxides. MnF₂'s is over 3 eV too narrow. The DFT code calculates the states, their responses and each U and V. Our own scripts take means, gaps and orbitals' shares from its outputs, and the middle of any V that it gives only as a range.", "caveats": ["U and V are calculated, but the orbitals on which they act were chosen here partly for giving gaps nearer to some measured ones, perhaps including this crystal's.", "Our PAW files hold the 4f electrons of Dy in the core, as those of a trivalent ion, so its 4f moments and levels are left out unless a method treats that shell by name."]}, "notes": ["The DFT code calculated U and V by linear response in r²SCAN, without spin and with no atom moved, and repeated that until they were self-consistent."], "structure": {"origin_choice": 2, "cell": {"a": 7.121, "c": 6.269}, "sites": [["Dy", "4a", 0, 0.75, 0.125], ["V", "4b", 0, 0.25, 0.375], ["O", "16h", 0, 0.066, 0.2007]], "relaxed_in": "r²SCAN", "starting_structure": "a measured one from the Crystallography Open Database"}, "values": {"mean_U_by_linear_response_in_r²SCAN_in_eV": 6.39, "mean_V_to_the_ligands_by_linear_response_in_r²SCAN_in_eV": 1.33, "band_gap_by_r²SCAN+U+V_in_eV": 4.25, "band_gap_by_r²SCAN+U_with_its_own_U_and_no_V_in_eV": 3.83, "largest_moment_of_an_atom_by_r²SCAN+U+V_in_μB": 0}, "notes_on_the_results": {"notes": ["U: V 6.39 eV. V: V–O 1.33 eV at 1.71 Å.", "Raising the d levels of one V atom drives electrons out of its shell at 0.426 per eV with the potential held, and at 0.121 once the other electrons have responded. U is roughly the difference of those two rates' reciprocals.", "Occupations of the natural d orbitals, out of 1: V, 3.01 electrons, 0.35 × 2, 0.33, 0.25, 0.24 of each spin.", "Band gap: U and V give 4.25 eV, the same U alone gives 3.83 eV, and plain r²SCAN gives 3.34 eV.", "Within 0.3 eV of the k-mesh's band edges, the valence band is 98% O p, and the conduction band 70% V d, 4% O p and 26% other orbitals. Here d is counted on the 2+ ions' orbitals, and the other orbitals are all the rest, such as s bands and the other cations' empty shells."]}, "run_times": {"this_calculation": ["r²SCAN+U+V self-consistent Hubbard parameters by DFPT with ground states and bands (12 atoms, 2×2×2 k-mesh, 16-point q-mesh): 6.8 min on 4 vCPUs (Intel Xeon)."]}}